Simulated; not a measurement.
{"formula": "SrTi(AsO4)2", "space_group": "C2/m", "property": "lattice thermal conductivity", "of": {"temperature_K": 300}, "method": {"name": "harmonic phonons by finite displacements in r²SCAN", "program": "Our DFT code for the forces and phonopy 4.13 for the interpolation, with our own scripts for the force constants and sums", "known_error": "In our tests of r²SCAN, 11 of 136 crystals with a measured structure had an imaginary mode, and in 7 crystals whose lowest mode was at 20i to 73i cm⁻¹, VASP's lay within 9 cm⁻¹ of it."}, "notes": ["Wavevectors q are in the reciprocal axes of the conventional cell.", "The remaining notes are on the crystal's structure and ground state.", "The gap in r²SCAN is typically 20 to 30% too narrow, by our tests."], "caution": "Some of these results are doubtful; see the notes after them.", "values": {"conductivity_W_per_m_K": null}, "structure": {"cell": {"a": 8.223, "b": 5.46, "c": 7.42, "beta": 93.28}, "sites": [["Sr", "2a", 0, 0, 0], ["Ti", "2c", 0, 0, 0.5], ["As", "4i", 0.3685, 0, 0.7166], ["O", "4i", 0.2293, 0, 0.5412], ["O", "4i", 0.3012, 0, 0.9222], ["O", "8j", 0.0136, 0.2463, 0.3058]], "relaxed_in": "r²SCAN", "starting_structure": "a calculated one, made by putting other elements into a structure from the Materials Project or the Crystallography Open Database and relaxing it with the learned potential PET-OMat"}, "ground_state": {"method": "r²SCAN", "program": "our DFT code", "energy_above_hull_meV_per_atom": 14, "magnetic_order": "none"}, "notes_on_the_results": {"notes": ["No conductivity was calculated, since the Boltzmann equation needs every phonon to be real.", "There are imaginary modes at 5 of the 6 wavevectors that were calculated. The lowest calculated mode is 62i cm⁻¹ at q = (0, 0, 1/2). It has 51% of its kinetic energy on O and 49% on Sr, and moves the atoms mostly along b. O moves furthest. So the crystal would distort at 0 K, unless zero-point motion prevents it. Heat can make such a structure stable, which harmonic phonons can't show."]}, "run_times": {"this_property": ["Our DFT code, r²SCAN single point, 27 runs (12 atoms, 128 k-points): 16 to 26 s each on 4 vCPUs (AMD EPYC), summing to 10 min.", "Our DFT code, r²SCAN single point, 74 runs (24 atoms, 64 k-points): 10 to 27 s each on 16 vCPUs (AMD EPYC), summing to 19 min.", "Our DFT code, r²SCAN DFPT permittivity and Born charges with their ground state (12 atoms, 96 k-points, further k-points of its own for the field's response): 14 s on 16 vCPUs (AMD EPYC).", "phonopy, phonon spectrum and thermal properties from given force constants (12 atoms): 5 s on 4 vCPUs (AMD EPYC).", "phonopy, phonon density of states from given force constants (12 atoms): 2 s on 4 vCPUs (AMD EPYC).", "Together these used 5.9 vCPU-hours."]}}